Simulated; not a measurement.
{"formula": "Ag5AsSe4", "space_group": "P1", "property": "surface energy and band edges", "of": {"face": "(0 1 -1)", "terminations": ["Ag, with Se at 0.56 Å beneath it as cut", "Se, with As at 0.28 Å beneath it as cut"]}, "method": {"name": "r²SCAN+rVV10 on a slab, with HSE06 for the band edges that are marked so", "program": "dft", "known_error": "We haven't tested such a face's values against measurement."}, "notes": ["The slab's two sides differ, so its energy and stress are their means, and any pair of numbers is in the order of the terminations.", "The slab is bare and stoichiometric. A learned potential (PET-OMat) chose its cut and starting positions, from which r²SCAN+rVV10 relaxed it, with its middle held. A reconstruction may have been missed.", "The remaining notes are on the crystal's structure and ground state.", "r²SCAN+rVV10 puts Cu's and Ag's filled d levels too high, so such a compound's gap is typically 0.6 to 1.1 eV too narrow, and can close."], "caution": "Some of these results are doubtful; see the notes after them.", "values": {"mean_surface_energy_J_per_m2": 0.56, "ionisation_energy_eV": null, "electron_affinity_eV": null, "mean_tensile_surface_stress_averaged_over_directions_N_per_m": -0.2, "outer_atoms_move_out_from_slab_middle_A": [{"Ag": -0.69}, {"Se": 0.26}]}, "structure": {"cell": {"a": 4.361, "b": 6.647, "c": 7.8, "alpha": 94.12, "beta": 91.54, "gamma": 80.26}, "sites": [["Ag", "1a", 0, 0, 0], ["Ag", "1a", -0.3231, 0.2963, 0.6479], ["Ag", "1a", 0.2505, 0.983, 0.6653], ["Ag", "1a", 1.1072, 0.5625, 0.8159], ["Ag", "1a", 0.4352, -0.0041, 0.2994], ["As", "1a", 0.1121, 0.5599, 0.3138], ["Se", "1a", -0.0777, 0.2426, 0.3501], ["Se", "1a", 0.4154, 0.2237, 0.9179], ["Se", "1a", 0.8449, 0.7511, 0.5593], ["Se", "1a", 0.7465, 0.7, 0.0988]], "relaxed_in": "r²SCAN+rVV10", "starting_structure": "a calculated one from the Alexandria database", "slab": {"atoms": 40, "thickness_A": 20.7, "surface_cell": {"a": 4.36, "b": 9.88, "gamma": 84.7}}}, "ground_state": {"method": "r²SCAN+rVV10", "program": "dft", "energy_above_hull_meV_per_atom": 28, "magnetic_order": "none"}, "notes_on_the_results": {"notes": ["Once relaxed, the slab seems to have an electric field inside, which tilts its levels from one face to the other. So its levels are unreliable, and aren't given as values.", "Relaxing forms new Ag–Se bonds of 2.65 Å in place of severed ones.", "It moves Ag atoms by up to 2.0 Å, so the values are of a face that has rearranged, and may no longer end as it was cut.", "The slab has a gap of at most 0.3 eV, because its faces have states of their own or charge passes between them. Moments or a larger reconstruction could widen the gap and lower the energy.", "The cut breaks 7.0 Ag–Se (2.58 to 2.81 Å) and 2.3 As–Se (2.43 Å) bonds per nm², besides 4.7 Ag–Ag (2.84 to 3.27 Å) and 4.7 Ag–Se (3.35 to 3.43 Å) contacts, for the two new faces together.", "Another cut of this face, which the learned potential puts about as low or lower, wasn't calculated to the end or failed a check.", "The remaining notes are on the crystal's structure and ground state.", "The crystal's relaxation moved far from the starting structure."]}, "run_times": {"this_property": ["The learned potential PET-OMat, first guess at the structure, which DFT may not use (10 atoms): 12 s on 4 vCPUs (AMD EPYC).", "The learned potential PET-OMat, screening and relaxations of candidate slabs, 5 runs (at most 128 atoms): from 97 s (1 face) to 4.8 min (14 faces) on 16 vCPUs, summing to 12 min.", "r²SCAN+rVV10 single point, 35 runs: from 15 s (20 atoms, 36 k-points) to 23 min (100 atoms, 35 k-points, cell with vacuum) on 16 vCPUs, summing to 2.1 h.", "r²SCAN+rVV10 single point, 4 runs (10 atoms): from 27 s (72 k-points) to 34 s (60 k-points) on 4 vCPUs (Intel Xeon), summing to 2.0 min.", "r²SCAN+rVV10 relaxation in a fixed cell, 5 runs (cell with vacuum): from 52 s (30 atoms, 8 k-points, 8 steps) to 7.7 min (60 atoms, 9 k-points, 12 steps) on 16 vCPUs, summing to 15 min.", "r²SCAN+rVV10 single point with band energies, 2 runs (cell with vacuum): 3.0 min (40 atoms, 21 k-points, bands at 26 k-points) and 12 min (60 atoms, 49 k-points, bands at 20 k-points) on 16 vCPUs (Intel Xeon).", "r²SCAN+rVV10 single point with band energies, 2 runs (10 atoms, bands at 1 k-point): 23 s (40 k-points) and 34 s (72 k-points) on 4 vCPUs (Intel Xeon).", "HSE06 single point with band energies (10 atoms, 72 k-points, bands at 4 k-points): 1.7 min on 16 vCPUs (Intel Xeon).", "HSE06 single point (30 atoms, 8 k-points, cell with vacuum): 3.6 min on 16 vCPUs (Intel Xeon).", "Together these used 47 vCPU-hours.", "These runs were for 9 cuts of its faces together."]}}